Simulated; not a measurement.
{"material": "amorphous SiO₂/largely crystalline HfO₂ with an oxide layer of 75% Pm and 25% Ce", "family": "dipole layers between amorphous silica and largely crystalline hafnia", "design": {"dopant": "Ce", "codopant": "Pm", "share": 75}, "added_cations_1e14_per_cm2": {"Ce": 1.81, "Pm": 5.44}, "method": "Learned potentials made this structure. NEP89 quenched the two films, and PET-MAD relaxed them, and then, with every mass set to 25 u, melted the middle of the stack at 5000 K, held it at 3200 K for 4.5 ps, cooled it to 1400 K in 9 ps and then to 100 K, and relaxed it. r²SCAN in our DFT code at 500 eV (PAW, Γ point, dipole correction) then relaxed it for up to 12 steps, towards 0.12 eV/Å. Atoms tagged 0 stayed where the potentials put them, and those tagged 2 moved as one body. The undoped stacks' and crystalline oxides' values were calculated beforehand in our DFT code, with the same PAW files. A threshold shift is the vacuum step of a blank, which is the same stack with a layer of HfO₂, less this stack's. The learned potential is poor for open 4f shells, so it melted La in place of Pm, and only the DFT relaxation tells the two apart. There Pm is trivalent, with its 4f electrons held in the core, so their levels are left out of the gap.", "check_against_measurements": "This method missed its check: for six elements, differences between mean shifts were 0.32 V off, where 0.25 was allowed and predicting no change gives 0.44. That supports a large change's direction, and not its size. The other quantities are unchecked. No measured shift was compared for Ce. No measured shift was compared for Pm.", "limits": "There is no silicon channel, gate metal or fixed charge, and the layer was put at the interface by hand. The potentials have no explicit long-range electrostatics. PET-MAD's energies favour large dipoles more than r²SCAN's do, so it probably exaggerates differences between layers. The slab's free faces can set its gap. The melt's height is fixed by an assumed volume for each oxide, which the added thickness mostly repeats.", "note": "This is one small glass. Its step scatters from glass to glass by 0.6 to 1.2 V, depending on the layer, so only the mean of many is a prediction. A state's shares are as our DFT code divides it among the atoms, and another division would give other shares.", "caution": "Some of these results are doubtful; see the notes after them.", "zero_of_the_shifts": "The blank only adds HfO₂ to HfO₂, which should shift nothing, yet its vacuum step lies 0.26 ± 0.05 V from that of the stack with no layer, for an unknown cause. So the zero of these shifts is unsure by about that much, and those from the blank were mostly more negative than the measured ones.", "threshold_shift_of_all_cells_V": {"mean": -0.546, "standard_error": 0.064, "cells": 127, "mean_from_the_stack_with_no_layer": -0.279}, "r2SCAN": {"vacuum_step_hafnia_less_silica_eV": -2.418, "slab_gap_eV": 0.66, "highest_filled_state_shares": {"O": 0.95, "Si": 0.02, "Hf": 0.0, "Pm": 0.02, "Ce": 0.0}, "lowest_empty_state_shares": {"O": 0.03, "Si": 0.0, "Hf": 0.0, "Pm": 0.0, "Ce": 0.97}, "threshold_shift_V": 0.641, "largest_force_left_eV_per_angstrom": 0.082, "dopants": {"Ce": {"effective_coordination_number": 4.42, "oxygen_bond_angstrom": 2.184, "share_of_its_oxygens_on_Si": 0.33, "share_of_its_oxygens_on_Hf": 0.67}, "Pm": {"effective_coordination_number": 5.65, "oxygen_bond_angstrom": 2.398, "share_of_its_oxygens_on_Si": 0.41, "share_of_its_oxygens_on_Hf": 0.63}}, "Si_O_Si_bridges": 41, "oxygens_on_one_Si": 14, "O_O_bonds": 0}, "structure_from_the_learned_potentials": {"cell_angstrom": [10.5, 10.5, 30.0], "elements": "O O Si O Si Si Si O O O O Si O O O O O O O Si O Si O Si O Si Si O O Si O Si O O O O O Si O O Si O Si Si O O Si O O O O Si Si O O O Si O Si O O O O O O O O Si O Si Si O O O O O Hf O O Hf Hf Hf O O Hf O O O O O Hf O O Hf Hf Hf Hf O O O O O Hf O Hf O O O Hf O O O O O O O Hf Hf Hf Hf Hf O Hf Hf O O O O O O Hf O O Hf O O O Hf O O Hf O O O O Pm Ce Pm O Pm Pm O Pm O O O O Ce O O O Pm O O O", "tags": "101011100100100101101010100100100100001110111010000001001110011101100010112121111111211222211212121111211221211222221111112121111111211112211111111111111111111111111", "positions_angstrom": [[0.304, 1.684, 11.567], [4.858, 1.587, 7.705], [4.728, 6.55, 9.575], [4.294, 5.002, 6.783], [4.531, 0.519, 11.283], [9.625, 0.567, 11.432], [5.292, 7.752, 14.216], [9.667, 4.363, 6.187], [8.791, 8.791, 8.331], [3.771, 1.28, 10.051], [9.619, 6.216, 7.851], [8.195, 3.984, 6.808], [3.677, 5.538, 10.214], [8.882, 0.385, 5.236], [7.023, 5.058, 6.452], [3.457, 10.254, 12.181], [2.601, 3.229, 5.971], [7.256, 3.094, 13.323], [7.097, 3.113, 10.624], [2.325, 1.642, 6.072], [8.816, 7.016, 15.169], [7.65, 1.052, 6.082], [6.2, 8.56, 13.071], [9.894, 7.629, 8.587], [1.934, 2.891, 18.361], [5.708, 5.776, 7.04], [1.197, 8.036, 6.311], [9.608, 3.788, 10.754], [0.794, 8.129, 7.909], [0.125, 5.529, 6.757], [5.338, 7.334, 10.84], [8.999, 10.402, 8.336], [2.305, 1.253, 7.675], [1.916, 6.432, 12.187], [0.942, 1.291, 5.33], [7.701, 0.554, 7.634], [5.988, 5.991, 8.627], [3.509, 1.893, 8.582], [10.099, 9.757, 12.272], [9.121, 6.61, 12.543], [2.702, 5.172, 11.482], [0.524, 9.231, 5.459], [6.187, 8.557, 11.408], [2.465, 1.179, 16.182], [0.294, 3.829, 13.157], [8.339, 3.732, 8.405], [0.406, 3.324, 11.632], [3.242, 3.494, 8.592], [4.696, 9.592, 7.148], [5.389, 7.23, 6.378], [7.774, 2.646, 6.029], [4.857, 0.524, 6.447], [4.173, 8.086, 7.056], [7.931, 5.64, 10.358], [3.883, 7.493, 8.549], [3.593, 0.827, 5.463], [8.239, 4.077, 9.985], [1.89, 9.137, 18.231], [8.703, 6.894, 11.021], [1.544, 5.079, 7.417], [6.196, 0.616, 5.548], [8.16, 1.048, 12.034], [3.526, 4.464, 12.677], [9.996, 7.334, 10.16], [0.556, 6.672, 5.69], [9.309, 0.351, 9.847], [1.67, 4.009, 10.904], [10.387, 0.167, 5.816], [2.803, 8.039, 6.195], [2.924, 4.26, 7.186], [7.005, 2.228, 11.984], [10.269, 0.291, 7.426], [5.088, 2.726, 21.425], [8.489, 0.987, 22.011], [6.116, 4.532, 22.94], [7.319, 4.047, 16.005], [1.842, 6.279, 23.917], [5.104, 6.277, 21.339], [5.001, 2.793, 18.052], [1.845, 6.197, 19.958], [5.429, 7.072, 19.266], [6.802, 8.992, 16.917], [4.951, 5.472, 18.355], [8.542, 8.049, 21.933], [9.527, 1.03, 23.695], [9.064, 0.946, 18.093], [10.087, 2.826, 19.447], [6.115, 1.032, 22.947], [8.313, 2.78, 24.042], [3.171, 8.03, 23.878], [7.004, 6.284, 22.322], [3.257, 0.901, 20.16], [8.998, 1.785, 15.528], [1.842, 9.776, 23.921], [4.073, 8.016, 22.078], [7.005, 2.781, 22.322], [1.55, 2.937, 20.265], [8.311, 6.274, 24.037], [7.747, 2.812, 20.387], [10.203, 9.646, 20.051], [5.005, 8.854, 18.214], [0.05, 7.106, 19.623], [9.529, 4.53, 23.682], [3.502, 0.594, 17.344], [6.081, 5.486, 16.428], [3.167, 1.028, 23.868], [0.09, 2.772, 22.979], [6.716, 7.06, 17.577], [7.005, 9.782, 22.325], [8.474, 4.74, 21.948], [2.649, 6.266, 22.065], [8.31, 9.776, 24.048], [0.089, 6.278, 22.981], [0.089, 9.776, 22.99], [6.114, 8.032, 22.949], [0.802, 4.525, 24.755], [4.096, 4.491, 22.012], [4.129, 1.028, 22.085], [9.594, 0.062, 16.386], [9.094, 4.447, 19.967], [3.453, 4.078, 17.746], [2.227, 7.593, 15.847], [9.527, 8.03, 23.691], [8.837, 8.22, 19.789], [3.169, 4.532, 23.867], [7.313, 6.683, 20.185], [0.762, 1.117, 20.676], [2.55, 9.609, 21.991], [8.755, 8.778, 17.734], [6.166, 6.466, 14.683], [3.264, 9.011, 16.733], [5.055, 9.768, 21.456], [0.802, 1.03, 24.764], [9.212, 1.014, 20.033], [2.038, 5.671, 18.068], [7.542, 9.867, 20.247], [9.203, 5.073, 18.152], [1.841, 2.777, 23.915], [0.8, 8.024, 24.762], [6.46, 0.44, 17.3], [1.74, 9.923, 20.054], [0.569, 4.696, 20.661], [4.244, 4.864, 16.016], [2.663, 2.769, 22.084], [5.193, 8.688, 15.586], [2.464, 5.199, 14.423], [8.821, 8.537, 13.803], [0.105, 7.019, 16.872], [3.161, 4.444, 20.145], [6.772, 1.912, 15.332], [8.902, 4.804, 14.065], [10.435, 9.14, 15.137], [2.059, 8.83, 13.187], [0.89, 1.002, 16.583], [7.754, 8.24, 11.101], [3.846, 7.45, 13.689], [2.734, 10.359, 15.197], [5.139, 0.932, 18.843], [3.382, 7.722, 20.097], [0.252, 5.039, 15.634], [7.803, 9.875, 15.351], [10.336, 3.218, 17.02], [5.66, 9.923, 10.754], [2.741, 2.748, 15.903], [5.516, 1.561, 12.11]]}, "structure_after_r2SCAN": {"cell_angstrom": [10.5, 10.5, 30.0], "elements": "O O Si O Si Si Si O O O O Si O O O O O O O Si O Si O Si O Si Si O O Si O Si O O O O O Si O O Si O Si Si O O Si O O O O Si Si O O O Si O Si O O O O O O O O Si O Si Si O O O O O Hf O O Hf Hf Hf O O Hf O O O O O Hf O O Hf Hf Hf Hf O O O O O Hf O Hf O O O Hf O O O O O O O Hf Hf Hf Hf Hf O Hf Hf O O O O O O Hf O O Hf O O O Hf O O Hf O O O O Pm Ce Pm O Pm Pm O Pm O O O O Ce O O O Pm O O O", "tags": "101011100100100101101010100100100100001110111010000001001110011101100010112121111111211222211212121111211221211222221111112121111111211112211111111111111111111111111", "positions_angstrom": [[0.302, 1.757, 11.572], [4.858, 1.587, 7.705], [4.723, 6.553, 9.57], [4.294, 5.002, 6.783], [4.532, 0.539, 11.266], [9.639, 0.628, 11.411], [5.243, 7.961, 14.106], [9.667, 4.363, 6.187], [8.791, 8.791, 8.331], [3.748, 1.309, 10.063], [9.619, 6.216, 7.851], [8.195, 3.984, 6.808], [3.646, 5.58, 10.226], [8.882, 0.385, 5.236], [7.023, 5.058, 6.452], [3.486, 10.232, 12.16], [2.601, 3.229, 5.971], [7.28, 3.218, 13.215], [7.01, 3.125, 10.551], [2.325, 1.642, 6.072], [8.85, 7.106, 15.094], [7.65, 1.052, 6.082], [6.166, 8.734, 12.965], [9.894, 7.629, 8.587], [1.831, 3.235, 18.176], [5.708, 5.776, 7.04], [1.197, 8.036, 6.311], [9.492, 3.797, 10.814], [0.794, 8.129, 7.909], [0.125, 5.529, 6.757], [5.343, 7.368, 10.817], [8.999, 10.402, 8.336], [2.305, 1.253, 7.675], [1.875, 6.493, 12.216], [0.942, 1.291, 5.33], [7.701, 0.554, 7.634], [5.988, 5.991, 8.627], [3.509, 1.893, 8.582], [10.118, 9.808, 12.254], [9.016, 6.636, 12.523], [2.634, 5.222, 11.462], [0.524, 9.231, 5.459], [6.177, 8.628, 11.309], [2.408, 1.471, 15.976], [0.268, 3.942, 13.14], [8.339, 3.732, 8.405], [0.35, 3.404, 11.624], [3.242, 3.494, 8.592], [4.696, 9.592, 7.148], [5.389, 7.23, 6.378], [7.774, 2.646, 6.029], [4.857, 0.524, 6.447], [4.173, 8.086, 7.056], [7.88, 5.669, 10.318], [3.883, 7.493, 8.549], [3.593, 0.827, 5.463], [8.174, 4.099, 9.966], [1.824, 9.45, 18.05], [8.656, 6.912, 10.983], [1.544, 5.079, 7.417], [6.196, 0.616, 5.548], [8.169, 1.102, 12.008], [3.417, 4.455, 12.644], [9.983, 7.327, 10.163], [0.556, 6.672, 5.69], [9.33, 0.372, 9.838], [1.555, 4.131, 10.837], [10.387, 0.167, 5.816], [2.803, 8.039, 6.195], [2.924, 4.26, 7.186], [6.998, 2.271, 11.93], [10.269, 0.291, 7.426], [5.007, 3.063, 21.252], [8.414, 1.322, 21.835], [6.039, 4.869, 22.758], [7.278, 4.277, 15.852], [1.764, 6.615, 23.735], [5.016, 6.612, 21.166], [4.897, 3.101, 17.907], [1.762, 6.518, 19.783], [5.351, 7.379, 19.091], [6.72, 9.29, 16.744], [4.897, 5.747, 18.226], [8.472, 8.38, 21.752], [9.45, 1.366, 23.512], [9.037, 1.19, 17.933], [10.005, 3.13, 19.287], [6.038, 1.368, 22.765], [8.236, 3.116, 23.859], [3.094, 8.367, 23.696], [6.927, 6.621, 22.14], [3.186, 1.226, 19.97], [9.031, 2.082, 15.408], [1.765, 10.112, 23.738], [3.997, 8.357, 21.903], [6.928, 3.117, 22.14], [1.468, 3.252, 20.09], [8.234, 6.61, 23.855], [7.661, 3.142, 20.215], [10.148, 9.929, 19.908], [4.936, 9.177, 18.055], [-0.047, 7.386, 19.403], [9.451, 4.867, 23.5], [3.456, 0.888, 17.131], [6.051, 5.72, 16.322], [3.09, 1.364, 23.686], [0.013, 3.108, 22.796], [6.617, 7.361, 17.427], [6.928, 10.118, 22.143], [8.401, 5.073, 21.766], [2.563, 6.598, 21.888], [8.233, 10.112, 23.865], [0.012, 6.614, 22.799], [0.012, 10.112, 22.808], [6.037, 8.368, 22.766], [0.725, 4.862, 24.572], [4.016, 4.826, 21.833], [4.049, 1.368, 21.911], [9.577, 0.305, 16.221], [9.026, 4.769, 19.777], [3.379, 4.402, 17.57], [2.128, 7.888, 15.63], [9.45, 8.367, 23.508], [8.776, 8.529, 19.589], [3.092, 4.868, 23.684], [7.232, 7.008, 20.019], [0.7, 1.418, 20.492], [2.481, 9.955, 21.823], [8.682, 9.034, 17.564], [6.196, 6.761, 14.638], [3.165, 9.286, 16.539], [4.98, 10.11, 21.28], [0.724, 1.367, 24.582], [9.159, 1.306, 19.866], [1.997, 6.032, 17.901], [7.472, 10.201, 20.071], [9.16, 5.352, 17.953], [1.763, 3.113, 23.733], [0.723, 8.361, 24.58], [6.38, 0.753, 17.087], [1.683, 10.219, 19.877], [0.492, 5.015, 20.486], [4.19, 5.197, 15.866], [2.583, 3.094, 21.908], [5.105, 8.97, 15.426], [2.397, 5.34, 14.32], [8.769, 8.629, 13.721], [0.056, 7.196, 16.708], [3.071, 4.764, 19.975], [6.847, 2.159, 15.199], [8.934, 4.909, 14.034], [10.356, 9.296, 15.07], [2.049, 8.914, 13.18], [0.85, 1.297, 16.428], [7.747, 8.289, 11.043], [3.819, 7.54, 13.606], [2.63, 10.617, 15.013], [5.052, 1.212, 18.641], [3.269, 8.076, 19.934], [0.264, 5.192, 15.563], [7.774, 10.14, 15.198], [10.298, 3.43, 16.928], [5.653, 9.984, 10.64], [2.688, 3.044, 15.72], [5.531, 1.562, 12.114]]}, "notes_on_the_results": {"known_limit": "Where our DFT code holds a lanthanide's 4f shell in the core, it uses pslibrary's PAW files with an added f projector. That projector was set by agreement with VASP, so a repeat in VASP isn't wholly independent. "}, "run_times": ["melt and quench of 2 cells with the learned potential PET-MAD, 64 runs (165 atoms): 2,588 to 6,067 s each on 4 vCPUs (AMD EPYC, Intel Xeon).", "r²SCAN relaxation in our DFT code, 128 runs (165 atoms): 529 to 2,604 s each on 16 vCPUs (AMD EPYC, Intel Xeon).", "HSE06 single point in our DFT code, 4 runs (165 atoms): 817 to 1,322 s each on 16 vCPUs (AMD EPYC, Intel Xeon)."]}